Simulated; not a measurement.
{"material": "amorphous Hf₅₇Ti₂₃Mg₂₀ oxide", "nominal_atomic_percent": {"Hf": 20.36, "Mg": 7.14, "O": 64.29, "Ti": 8.21}, "how_its_cells_were_made": "The learned potential PET-MAD-S 1.6 cooled 6 melts of about 98 atoms (starting temperature 4200 to 4500 K) at 93 to 98 K/ps, with its pressure corrected to DFT's, to 45% of their starting temperature, and then to 300 K in a few ps. VASP, in r²SCAN+rVV10 without spin, then relaxed each glass's atoms and volume at 0 K. Springs kept the hot anions from pairing. So fast a quench leaves more disorder than a real glass has, and the composition may really crystallise or unmix.", "cell": "Number 4 of 6. One cell's values scatter about the glass's.", "atoms_in_the_cell": {"Hf": 20, "Mg": 7, "O": 63, "Ti": 8}, "structure": {"method": "A learned potential's quench, last relaxed in r²SCAN+rVV10 by our DFT code.", "cubic_cell_side_angstrom": 10.644, "positions_angstrom": {"Hf": [[6.03, 0.38, 4.14], [2.59, 1.68, 4.07], [3.0, 5.38, 4.75], [6.93, 2.18, 9.12], [5.67, 4.88, 7.39], [4.04, 10.34, 9.38], [0.35, 3.62, 5.1], [7.41, 6.5, 2.25], [8.41, 7.34, 9.86], [7.84, 2.53, 5.89], [5.84, 8.59, 7.31], [4.97, 7.97, 4.18], [2.39, 7.88, 7.14], [4.36, 1.7, 7.08], [0.83, 9.32, 9.66], [5.78, 4.68, 0.18], [0.74, 0.97, 7.29], [9.8, 4.83, 1.16], [9.84, 1.73, 0.16], [2.55, 3.45, 1.59]], "Mg": [[10.08, 4.45, 8.41], [9.83, 9.13, 2.18], [2.0, 7.73, 2.16], [6.53, 9.74, 1.32], [8.81, 10.51, 8.48], [10.33, 0.9, 3.76], [5.61, 4.38, 3.92]], "O": [[6.59, 7.91, 9.34], [5.63, 6.65, 1.03], [8.97, 2.92, 1.81], [3.2, 1.54, 2.1], [6.75, 4.18, 9.05], [4.02, 8.36, 8.62], [4.92, 5.9, 9.22], [3.61, 4.01, 3.31], [2.4, 10.59, 10.39], [2.52, 1.78, 7.81], [1.06, 7.78, 5.68], [4.01, 3.73, 7.91], [9.1, 5.66, 2.86], [1.41, 4.75, 9.04], [8.03, 8.29, 1.4], [6.52, 2.59, 4.06], [5.24, 9.5, 2.95], [6.29, 9.16, 5.25], [0.38, 3.16, 7.2], [9.21, 9.9, 3.98], [6.53, 4.47, 2.2], [6.52, 6.71, 6.92], [3.96, 4.04, 0.4], [0.24, 7.68, 3.06], [10.63, 0.62, 9.22], [6.5, 2.72, 0.47], [1.05, 5.36, 4.21], [9.88, 10.32, 6.68], [7.98, 5.67, 0.41], [2.43, 3.45, 5.6], [1.12, 2.85, 3.28], [6.09, 2.67, 7.05], [6.97, 0.75, 2.35], [5.07, 1.41, 9.15], [4.09, 7.95, 6.03], [2.45, 5.74, 6.81], [1.19, 2.14, 0.65], [7.61, 9.42, 7.43], [10.27, 0.47, 1.72], [2.93, 7.08, 0.38], [9.89, 5.26, 5.87], [1.21, 4.98, 1.22], [4.77, 10.41, 7.38], [9.39, 2.53, 4.65], [1.37, 7.49, 8.89], [1.0, 1.3, 5.33], [7.46, 4.55, 6.2], [7.5, 0.61, 5.45], [8.93, 6.16, 8.26], [5.04, 9.4, 0.12], [4.33, 1.16, 5.05], [0.99, 9.11, 1.03], [6.26, 6.55, 3.86], [3.29, 7.02, 3.52], [1.79, 9.81, 7.79], [4.8, 4.97, 5.56], [9.65, 3.6, 10.1], [9.52, 8.94, 9.54], [8.88, 7.61, 5.41], [8.47, 1.95, 7.73], [10.36, 6.51, 0.01], [1.69, 10.63, 3.27], [8.1, 0.84, 10.12]], "Ti": [[8.36, 6.17, 6.5], [8.56, 9.59, 5.65], [4.77, 7.44, 10.22], [7.22, 2.61, 2.17], [10.58, 6.88, 4.6], [1.51, 6.13, 10.26], [2.28, 3.98, 7.55], [1.63, 0.42, 1.47]]}}, "density": {"method": "The volume that VASP's r²SCAN+rVV10 gave after the learned potential's quench.", "known_error": "It was 4% from the measured density (root mean square) in 45 oxide glasses and dense films.", "g_per_cm3": 7.06}, "thermal_conductivity": {"method": "Calculated by the harmonic theory of Allen and Feldman, in r²SCAN+rVV10 without spin, by our plane-wave PAW DFT code. That relaxed the cell's atoms again at its volume, to 0.003 eV/Å, and found its force constants by perturbation theory, at 500 eV and Γ. They were interpolated to 4×4×4 wavevectors, with the long-ranged forces of the Born charges. A mode's diffusivity sums its couplings to the others by the heat flux, and we gave that sum's delta function a Gaussian's standard deviation of 1.2 meV, which is four spacings of the lower half of the modes. The modes have Bose–Einstein statistics, and the structure is frozen at every temperature. Anharmonicity, the long free paths of sound waves, any electrons' heat and a film's interfaces are left out.", "known_error": "It usually reads low, and it failed its check on films. For about 55 bulk oxide glasses at room temperature, it gave a median 0.8 of the measured value, and 0.65 to 1.1 for eight in ten. About a quarter of those were measured as diffusivities, which we multiplied by our own heat capacities. For 19 oxide and nitride films the median was 0.8 too, but that range was 0.5 to 1.6, and it predicted the changes between one laboratory's films no better than assuming none. In–Zn and In–Ga–Zn oxides read 0.45 to 0.75, and no oxide of Hf or Zr could be checked. Other temperatures are nearly unchecked, and the cold values can be much lower still, as Si₃N₄'s was at 100 K.", "at_300_k_w_per_m_k": 0.804, "along_x_y_and_z_at_300_k_w_per_m_k": [0.809, 0.789, 0.814], "by_temperature_w_per_m_k": {"100 K": 0.359, "150 K": 0.518, "200 K": 0.643, "250 K": 0.736, "300 K": 0.804, "400 K": 0.89, "500 K": 0.939, "600 K": 0.969}}, "dielectric_response": {"method": "Perturbation theory in r²SCAN+rVV10 by our DFT code, on a shifted 2×2×2 mesh, with the ions' part from the harmonic modes at Γ. One soft mode can dominate that part in a cell.", "known_error": "These weren't themselves checked against measurements. In 356 oxide cells both constants were a median 2% above those of a method in VASP, whose static constant erred by about 25% against measured oxides. That one was 1.6 to 1.8 times too high for five of nine films with much La or Zr, and only 0.4 to 0.6 of the four highest measured constants, those of Nb₂O₅, SrTa₂O₆, LaLuO₃ and a bismuth borate.", "electronic_dielectric_constant": 4.23, "static_dielectric_constant": 17.7, "mean_born_charges_e": {"Hf": 4.93, "Mg": 2.24, "O": -2.42, "Ti": 4.74}}, "run_times": ["r²SCAN+rVV10 relaxation, perturbation theory with a field and Allen–Feldman sums in our DFT code (98 atoms): 891 s on 16 vCPUs (AMD EPYC)."]}